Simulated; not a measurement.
{"formula": "Ca3Cu2In4", "space_group": "C2/m", "property": "orbital make-up of the electronic states", "method": {"name": "r²SCAN, with Löwdin's projections of the states", "program": "our DFT code", "known_error": "In our tests on 61 crystals, our DFT code and VASP agreed within 0.05 eV on a centre and 1 point on a share nine times in ten, but another choice of orbitals often changes a share by 10 to 60% of itself, and typically moves a centre by 0.1 eV, or by 0.3 for an early metal's d and 0.7 for a metal's p."}, "notes": ["Our DFT code projects the states on free atoms' orbitals, made orthogonal by Löwdin's method, and our own script averages over energy, so counts and shares are approximate.", "A shell's centre is the mean energy of the middle 80% of its filled states, over all its element's atoms, and its marks are the means around their 10% and 90% points. Its count includes its share of the bonds, so a formally empty shell has one too.", "Energies are from the Fermi level, and states are counted down to −12 eV, or −17 for In 5s and In 5p. A shell may have gaps between its marks, so its centre is a mean and needn't be a level. Weight in a distant band can pull a mark far out, and the centre too.", "Densities of states are of both spins, and are converged to about 5%, except beside narrow peaks and in dips. Those at the Fermi level are averaged over about 0.1 eV, so beside a steep edge they take in its tail.", "The rest of the states lies in shells that aren't named, such as most elements' outer s, or in no orbital, as between the atoms. Most metals' empty p shells aren't projected on, so their neighbours' counts and shares take in part of that weight.", "The empty d shell of Ca is projected on for the shares, and not for the counts.", "The d shell of Ca is wide enough to take in part of the neighbours' states, so its weight at the Fermi level can be too high.", "These states are calculated without spin–orbit coupling, which would split In 5p."], "values": {"filled_shells": {"Cu 3d": {"electrons_per_atom": 9.8, "centre_eV": -2.67, "lower_mark_eV": -3.0, "upper_mark_eV": -2.3}, "In 5s": {"electrons_per_atom": 1.3, "centre_eV": -5.51, "lower_mark_eV": -7.5, "upper_mark_eV": -1.9}, "In 5p": {"electrons_per_atom": 2.8, "centre_eV": -1.98, "lower_mark_eV": -5.4, "upper_mark_eV": -0.3}}, "states_at_the_fermi_level_per_eV_per_atom": 0.4, "mean_states_per_eV_per_atom_in_ranges_from_the_fermi_level": {"−1.5 to 0 eV": 0.54, "−0.3 to 0 eV": 0.5, "0 to 0.3 eV": 0.33, "0 to 1.5 eV": 0.33}, "shares_at_the_fermi_level_percent": {"In 5p": 57, "Ca 3d": 28, "Cu 3d": 5, "In 5s": 3, "the rest": 7}, "states_at_the_fermi_level_per_eV_per_atom_of_its_element": {"Ca 3d": 0.34, "Cu 3d": 0.088, "In 5s": 0.027, "In 5p": 0.51}}, "structure": {"cell": {"a": 11.085, "b": 4.681, "c": 9.122, "beta": 113.33}, "sites": [["Ca", "2a", 0, 0, 0], ["Ca", "4i", 0.3204, 0, 0.3608], ["Cu", "4i", 0.4086, 0, 0.7355], ["In", "4i", 0.0254, 0, 0.3553], ["In", "4i", 0.2664, 0, 0.9149]], "relaxed_in": "r²SCAN", "starting_structure": "a calculated one from the Alexandria database"}, "ground_state": {"method": "r²SCAN", "program": "our DFT code", "energy_above_hull_meV_per_atom": 51, "magnetic_order": "none"}, "notes_on_the_results": {"notes": ["Within 1.5 eV of the Fermi level the density of states, per eV and atom and averaged over about 0.1 eV, is highest (0.68) at −0.60 eV. Within 1.5 eV of the Fermi level it is lowest (0.26) at +0.65 eV."]}, "run_times": {"this_property": ["Our DFT code, r²SCAN single point with density of states, 2 runs (9 atoms, 9×9×9 k-mesh, 16×16×16 k-mesh for the density of states): 75 to 84 s each on 16 vCPUs (AMD EPYC).", "Of these, the runs added for the analysis of the shells (methods run: r²SCAN) used 20 vCPU-minutes.", "Of these, the runs added for the analysis of the Fermi level (methods run: r²SCAN) used 22 vCPU-minutes.", "A calculation may also rest on runs that weren't added for it."]}}